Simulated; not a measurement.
{"title": "HF breaking the last Si–Si back bond of (*Si)SiCl₃, on Si(111), with one H on each top Si atom", "sort": "cleavage of the last back bond", "process": "chemical etching, by neutral molecules or atoms in a vacuum, with no ions, light or solvent", "equation": "(*Si)SiCl₃ + HF(g) → *SiH + SiCl₃F(g)", "notation": "A star marks an atom that is bound to the rest of the solid, a dot a dangling bond, and (g) one molecule or atom in the gas.", "surface": "Si(111), with one H on each top Si atom. In place of one H, a further Si atom with Cl, Cl and Cl was bound to the surface.", "molecules": ["HF, hydrogen fluoride"], "series": [{"series": "A molecule breaks one of a surface atom's bonds (the proton's relay: none; the surface: Si(111), with one H on each top Si atom; the site: 1; the bond: to *Si (a back bond); the atom's end groups: Cl₃; the atom's bonds to the solid: 1; the added atom: Si)", "what_changes": "the etchant", "here": "HF"}, {"series": "A molecule breaks one of a surface atom's bonds (the etchant: HF; the surface: Si(111), with one H on each top Si atom; the site: 1; the bond: to *Si (a back bond); the atom's end groups: Cl₃; the atom's bonds to the solid: 1; the added atom: Si)", "what_changes": "the proton's relay", "here": "none"}, {"series": "A molecule breaks one of a surface atom's bonds (the etchant: HF; the proton's relay: none; the surface: Si(111), with one H on each top Si atom; the site: 1; the bond: to *Si (a back bond); the atom's bonds to the solid: 1; the added atom: Si)", "what_changes": "the atom's end groups", "here": "Cl₃"}], "method": {"slab": "The slab was cut from the bulk crystal, with 3 bilayers and an H-capped back. The lowest bilayer and its H are held. For this record DFT relaxed all but the 27 held atoms of the slab's 75 (Si₅₅H₁₇Cl₃), in a periodic cell of 11.53 by 11.53 Å at 120° (1.15 nm²) that is 27.5 Å high.", "dft": "Plane-wave PAW DFT in our DFT code, with a cutoff of 570 eV (around which the plane waves fade out), a 2×2 mesh of k-points shifted from Γ by 0.5 and 0.5 of a step, Gaussian smearing of 0.01 eV and a dipole correction. Each gas is one molecule in a box, at the same cutoff. Structures were converged on r²SCAN+rVV10's own forces, to 0.03 eV/Å unless a doubt says otherwise, by our optimiser, in which a learned potential only chooses the next point. Each energy is then a single point with a search for lower electronic states, magnetic ones included. The values in HSE06-D3(BJ), rev-vdW-DF2, RPBE and ωB97M-V are such single points on r²SCAN+rVV10's structures, and not those methods' own minima or saddles. RPBE has no dispersion term, so can put a state that dispersion binds, as it does a large adsorbed molecule, far too high. VASP 6.6.1 repeated r²SCAN+rVV10's single points, with its own PAW datasets and a cutoff of 600 eV.", "search": "Paths were searched with the potential PET-MAD (PET-MAD-S 1.6, learned from r²SCAN without spin), with D3(BJ) added. From 1 choice of reacting atoms it relaxed 107 poses with the bonds half made, tried to climb from 15 of them to saddles, and drove the bonds from 10 other starts, and found 4 paths, repeats included. 3 of the lowest paths were then tried in DFT. The record gives one that runs downhill from the gas if there is one, and otherwise the lowest, preferring those without side reactions. Each saddle has a negative curvature in DFT, and was followed down on both sides. A lower path, or another reaction altogether, may exist. Any barrier between the gas and the path's start wasn't searched for in DFT. Beside those counts, a second search from 29 new starts, with another learned potential, offered DFT one further path. The lowest product was also sought by a second search, from new starts.", "clusters": "A value “on a cluster” is the slab's in ωB97M-V, plus the named method's less ωB97M-V's on H10Cl3FSi5, which is cut from each structure around the reacting atoms, with H on its 9 cut bonds. A gas is its own cluster. Those runs are our DFT code's, all-electron and scalar-relativistic, with the functionals in x2c-TZVPPall with added diffuse functions, and with no counterpoise correction. CCSD(T) is on restricted Hartree–Fock orbitals, with a frozen core and frozen natural orbitals, in x2c-TZVPPall, and MP2 adds the step to x2c-QZVPPall with diffuse functions, without extrapolating. Whatever the cluster leaves out, such as most of a molecule's binding by dispersion, stays the hybrid's. As a test of the cut, the change from r²SCAN+rVV10 to ωB97M-V in the barrier differs by 0.02 eV between cluster and slab, or 1% of that value.", "zero_point_terms": "They are harmonic, from the vibrations of 10 atoms at and around the reacting bonds, with all the others held.", "warnings": "The optimiser's points go through the program's interface for dynamics, which can warn of a trajectory's energy whenever the search jumps to an unrelated structure. A real change of electronic state at a given structure shows against its single point, and is then listed as a doubt."}, "known_errors": ["Where 17 saddles from the same search were set against experiments, mostly for small molecules on silicon and metals, r²SCAN+rVV10's energy from the gas was off by 0.38 eV on average (70% of their mean size), and too low in 16. Against seven measured activation energies of eliminations from silanes, halodisilanes and germanes in the gas, r²SCAN+rVV10 with zero-point terms was off by 0.18 eV on average (8%), and missed our mark on the changes between like reactions (0.28 eV off, or about 100% of their mean size). On those molecules ωB97M-V (7%) and CCSD(T) (5%) met our marks. The highest step of one atom's removal didn't predict the measured activation energies of eight whole etches of Si and SiO₂, and missed our mark. Three of those, all by halogens or their atoms, had a stage for which no path to a stable product was found, and the other five were off by 0.8 eV on average (about 80%).", "In a random 44 steps with a whole barrier, a harder search from another seed moved that by a mean 0.04 eV (3%), and lowered no highest saddle by over 0.05 eV, but in two it found only a barrier 0.3 or 0.5 eV (5 or 48%) higher. Of eight with a partial or stray path, it lowered one by 1.05 eV (75% of those barriers' mean). Of 11 with no barrier, it gave a saddle in one. ", "Energies are electronic ones, extrapolated to no smearing, with no zero-point, thermal or entropy terms and no spin–orbit coupling. They hold for this slab and coverage, and the slab's size wasn't varied for this case."], "reacting_bonds": {"mechanism_searched": "The reacting Si atom gains F, and the Si atom from which it parts gains H.", "site_and_mechanism": "directly", "bonds_to_form": ["Si72–F76", "Si46–H77"], "bonds_to_break": ["F76–H77", "Si72–Si46"]}, "outcome": "One saddle was found on the path.", "values": [{"quantity": "barrier", "definition": "The energy of the saddle less that of the path's start.", "eV": {"r²SCAN+rVV10": 1.8, "CCSD(T) on a cluster": 2.2, "HSE06-D3(BJ)": 2.03, "rev-vdW-DF2": 1.78, "RPBE": 1.92, "ωB97M-V": 2.07, "r²SCAN+rVV10 in VASP": 1.82}, "agreement": "The slab's 4 methods with dispersion span 0.29 eV, or 16% of r²SCAN+rVV10's value.", "zero_point_term_to_add_eV": {"r²SCAN+rVV10": -0.13}}, {"quantity": "saddle's energy from the gas", "definition": "The energy of the saddle less that of the reactants apart. It's negative where the saddle lies below the gas's level.", "eV": {"r²SCAN+rVV10": 1.58, "CCSD(T) on a cluster": 2.03, "HSE06-D3(BJ)": 1.84, "rev-vdW-DF2": 1.59, "RPBE": 1.91, "ωB97M-V": 1.89, "r²SCAN+rVV10 in VASP": 1.6}, "agreement": "The slab's 4 methods with dispersion agree on the sign, and span 0.31 eV, or 20% of r²SCAN+rVV10's value. RPBE, without dispersion, has the same sign as r²SCAN+rVV10.", "zero_point_term_to_add_eV": {"r²SCAN+rVV10": -0.09}}, {"quantity": "reverse barrier", "definition": "The energy of the saddle less that of the path's end.", "eV": {"r²SCAN+rVV10": 2.79, "CCSD(T) on a cluster": 3.15, "HSE06-D3(BJ)": 2.7, "rev-vdW-DF2": 2.61, "RPBE": 3.28, "ωB97M-V": 3.02, "r²SCAN+rVV10 in VASP": 2.79}, "agreement": "The slab's 4 methods with dispersion span 0.41 eV, or 15% of r²SCAN+rVV10's value.", "zero_point_term_to_add_eV": {"r²SCAN+rVV10": -0.11}}, {"quantity": "adsorption energy", "definition": "The energy of the path's start less that of the reactants apart. It's negative where the gas binds, before it reacts. Only places near the reacting sites were searched.", "eV": {"r²SCAN+rVV10": -0.22, "CCSD(T) on a cluster": -0.17, "HSE06-D3(BJ)": -0.18, "rev-vdW-DF2": -0.19, "RPBE": -0.01, "ωB97M-V": -0.19, "r²SCAN+rVV10 in VASP": -0.22}, "agreement": "The slab's 4 methods with dispersion agree on the sign, and span 0.04 eV, or 18% of r²SCAN+rVV10's value.", "zero_point_term_to_add_eV": {"r²SCAN+rVV10": 0.05}}, {"quantity": "reaction energy", "definition": "The energy of the products apart less that of the reactants apart. It's negative where the step releases energy. The surface after was relaxed from this path's end, and may not be in its lowest form.", "eV": {"r²SCAN+rVV10": -1.06, "CCSD(T) on a cluster": -0.93, "HSE06-D3(BJ)": -0.62, "rev-vdW-DF2": -0.86, "RPBE": -1.42, "ωB97M-V": -0.96, "r²SCAN+rVV10 in VASP": -1.03}, "agreement": "The slab's 4 methods with dispersion agree on the sign, and span 0.44 eV, or 42% of r²SCAN+rVV10's value. RPBE, without dispersion, has the same sign as r²SCAN+rVV10.", "zero_point_term_to_add_eV": {"r²SCAN+rVV10": 0.01}}, {"quantity": "reaction energy before anything leaves", "definition": "The energy of the path's end less that of the reactants apart.", "eV": {"r²SCAN+rVV10": -1.21, "CCSD(T) on a cluster": -1.11, "HSE06-D3(BJ)": -0.85, "rev-vdW-DF2": -1.02, "RPBE": -1.37, "ωB97M-V": -1.14, "r²SCAN+rVV10 in VASP": -1.19}, "agreement": "The slab's 4 methods with dispersion agree on the sign, and span 0.36 eV, or 30% of r²SCAN+rVV10's value. RPBE, without dispersion, has the same sign as r²SCAN+rVV10.", "zero_point_term_to_add_eV": {"r²SCAN+rVV10": 0.02}}, {"quantity": "desorption energy of what leaves", "definition": "The energy of the products apart less that of the path's end. It includes the surface's relaxation afterwards, and no barrier to it was searched for.", "eV": {"r²SCAN+rVV10": 0.15, "CCSD(T) on a cluster": 0.18, "HSE06-D3(BJ)": 0.23, "rev-vdW-DF2": 0.15, "RPBE": -0.05, "ωB97M-V": 0.18, "r²SCAN+rVV10 in VASP": 0.16}, "agreement": "The slab's 4 methods with dispersion agree on the sign, and span 0.08 eV, or 53% of r²SCAN+rVV10's value. RPBE, without dispersion, has the opposite sign to r²SCAN+rVV10.", "zero_point_term_to_add_eV": {"r²SCAN+rVV10": -0.01}}], "rate_constants": {"about": "log₁₀ of rates in s⁻¹ over one saddle at one site, by harmonic transition-state theory. Each takes its method's energies, and r²SCAN+rVV10's quantum vibrations of the atoms that the zero-point terms cover, with those under 50 cm⁻¹ raised to that. The spread is that of the methods with dispersion. It isn't the whole error, since tunnelling, other paths, anharmonic motion and the other atoms' entropy are left out. None is given where a barrier is too low for the theory, or from a molecule that the method binds by under 3kT. They haven't been checked against measurements, and aren't rates of growth or etching.", "tables": [{"of": "From the gas over the saddle. It's for a free site and an ideal gas at 1 Torr, and holds while adsorbed molecules mostly desorb again. None is given where they would mostly fill the site.", "rates": [{"celsius": 25, "log10_per_second": {"r²SCAN+rVV10": -22.3, "CCSD(T) on a cluster": -30.0, "HSE06-D3(BJ)": -26.8, "rev-vdW-DF2": -22.5, "RPBE": -27.9, "ωB97M-V": -27.5}, "spread_in_decades": 7.7}, {"celsius": 250, "log10_per_second": {"r²SCAN+rVV10": -11.6, "CCSD(T) on a cluster": -15.9, "HSE06-D3(BJ)": -14.1, "rev-vdW-DF2": -11.7, "RPBE": -14.8, "ωB97M-V": -14.5}, "spread_in_decades": 4.3}, {"celsius": 600, "log10_per_second": {"r²SCAN+rVV10": -5.7, "CCSD(T) on a cluster": -8.3, "HSE06-D3(BJ)": -7.2, "rev-vdW-DF2": -5.8, "RPBE": -7.6, "ωB97M-V": -7.5}, "spread_in_decades": 2.6}]}, {"of": "From the path's start over the saddle. The molecule can desorb instead, so this doesn't rank gases by how readily they react.", "rates": [{"celsius": 25, "log10_per_second": {"r²SCAN+rVV10": -16.6, "CCSD(T) on a cluster": -23.4, "HSE06-D3(BJ)": -20.4, "rev-vdW-DF2": -16.2, "RPBE": null, "ωB97M-V": -21.2}, "spread_in_decades": 7.2}, {"celsius": 250, "log10_per_second": {"r²SCAN+rVV10": -4.6, "CCSD(T) on a cluster": null, "HSE06-D3(BJ)": null, "rev-vdW-DF2": -4.4, "RPBE": null, "ωB97M-V": -7.2}}]}, {"of": "Backwards from the path's end over the saddle. The molecule can desorb instead, so this doesn't rank gases by how readily they react.", "rates": [{"celsius": 25, "log10_per_second": {"r²SCAN+rVV10": -33.0, "CCSD(T) on a cluster": -39.0, "HSE06-D3(BJ)": -31.4, "rev-vdW-DF2": -29.9, "RPBE": null, "ωB97M-V": -36.9}, "spread_in_decades": 9.1}, {"celsius": 250, "log10_per_second": {"r²SCAN+rVV10": -13.4, "CCSD(T) on a cluster": -16.8, "HSE06-D3(BJ)": -12.5, "rev-vdW-DF2": -11.6, "RPBE": null, "ωB97M-V": -15.6}, "spread_in_decades": 5.2}]}]}, "notes": ["A separate search over sites and conformers found no product of this equation alone that lies more than 0.05 eV below this path's."], "states": {"about": "All of these are r²SCAN+rVV10's, unless a key names another method. An atom's number is its place in the cell, and a bonded neighbour is any atom within about 1.3 times the sum of the covalent radii, which at a saddle can be a mere contact. Energies count from the surface before the step, with any arriving gas far away. An imaginary wavenumber is from DFT's curvature along a direction that the optimiser's model gave, so its size is a lower limit. Stiff vibrations are the harmonic ones above 1300 cm⁻¹, of the atoms around the reacting bonds alone. Bader's charges are left out where their basins were doubtful, and on a slab with covalent bonds between like atoms, where their signs can mislead. Löwdin's are on another scale, and are too positive by the electrons that their orbitals miss, as their mean shows. A slab's gap and edges are those of the whole thin slab at its k-points, surface states and underside included, so they aren't the material's own. Those points omit Γ, so they can overstate even the slab's gap, and serve only to compare states. Where a molecule has no bound empty level, its LUMO is a state of its box. The dipole is the whole cell's, and is positive where its positive end is on top.", "in_order": [{"state": "the surface before the step", "is": "a minimum", "lengths_Å": {"Si72–Si46": 2.34}, "bonded_neighbours_Å": {"Si46": "Si72 2.34, Si43 2.35, Si45 2.35, Si37 2.35", "Si72": "Cl75 2.05, Cl73 2.05, Cl74 2.05, Si46 2.34"}, "loewdin_charges_e": {"Si46": -0.01, "Si72": 0.92, "mean of all atoms": 0.04}, "gap_eV": {"r²SCAN+rVV10": 1.42, "HSE06-D3(BJ)": 1.85}, "band_edges_from_the_vacuum_eV": {"r²SCAN+rVV10": {"highest_filled": -5.36, "lowest_empty": -3.93}, "HSE06-D3(BJ)": {"highest_filled": -5.62, "lowest_empty": -3.77}}, "dipole_e_Å": -0.2}, {"state": "the arriving gas", "is": "a molecule of HF", "lengths_Å": {"F76–H77": 0.92}, "stiff_vibrations_per_cm": [4095], "bonded_neighbours_Å": {"F76": "H77 0.92", "H77": "F76 0.92"}, "loewdin_charges_e": {"F76": -0.46, "H77": 0.53, "mean of all atoms": 0.04}, "homo_lumo_gap_eV": {"r²SCAN+rVV10": 9.73, "HSE06-D3(BJ)": 10.74}}, {"state": "the path's start", "is": "a minimum", "energy_eV": -0.22, "lengths_Å": {"Si72–F76": 4.02, "Si46–H77": 4.52, "F76–H77": 0.93, "Si72–Si46": 2.34}, "stiff_vibrations_per_cm": [3892], "bonded_neighbours_Å": {"Si46": "Si72 2.34, Si37 2.35, Si45 2.35, Si43 2.36", "Si72": "Cl74 2.04, Cl73 2.04, Cl75 2.08, Si46 2.34", "F76": "H77 0.93", "H77": "F76 0.93"}, "loewdin_charges_e": {"Si46": -0.01, "Si72": 0.91, "F76": -0.46, "H77": 0.48, "mean of all atoms": 0.04}, "gap_eV": {"r²SCAN+rVV10": 1.42, "HSE06-D3(BJ)": 1.85}, "dipole_e_Å": -0.24}, {"state": "the saddle", "is": "a saddle", "energy_eV": 1.58, "lengths_Å": {"Si72–F76": 1.86, "Si46–H77": 1.76, "F76–H77": 1.23, "Si72–Si46": 2.65}, "angles_deg": {"H77–F76–Si72": 70, "Si46–Si72–F76": 80, "F76–H77–Si46": 165, "Si72–Si46–H77": 44}, "imaginary_wavenumber_per_cm": 965, "bonded_neighbours_Å": {"Si46": "H77 1.76, Si45 2.36, Si43 2.36, Si37 2.40, Si72 2.65", "Si72": "H77 1.85, F76 1.86, Cl75 2.05, Cl73 2.05, Cl74 2.11, Si46 2.65", "F76": "H77 1.23, Si72 1.86", "H77": "F76 1.23, Si46 1.76, Si72 1.85"}, "loewdin_charges_e": {"Si46": 0.0, "Si72": 1.13, "F76": -0.43, "H77": 0.26, "mean of all atoms": 0.04}, "gap_eV": {"r²SCAN+rVV10": 1.43, "HSE06-D3(BJ)": 1.85}, "dipole_e_Å": -0.38}, {"state": "the path's end", "is": "a minimum", "energy_eV": -1.21, "lengths_Å": {"Si72–F76": 1.57, "Si46–H77": 1.49, "F76–H77": 2.6, "Si72–Si46": 4.89}, "stiff_vibrations_per_cm": [2193], "bonded_neighbours_Å": {"Si46": "H77 1.49, Si37 2.34, Si45 2.34, Si43 2.35", "Si72": "F76 1.57, Cl73 2.01, Cl75 2.01, Cl74 2.02", "F76": "Si72 1.57", "H77": "Si46 1.49"}, "loewdin_charges_e": {"Si46": 0.15, "Si72": 1.44, "F76": -0.46, "H77": -0.06, "mean of all atoms": 0.04}, "gap_eV": {"r²SCAN+rVV10": 1.42, "HSE06-D3(BJ)": 1.85}, "dipole_e_Å": 0.08}, {"state": "the surface after the step", "is": "a minimum", "lengths_Å": {"Si46–H77": 1.5}, "stiff_vibrations_per_cm": [2146], "bonded_neighbours_Å": {"Si46": "H77 1.50, Si37 2.35, Si45 2.35, Si43 2.35", "H77": "Si46 1.50"}, "loewdin_charges_e": {"Si46": 0.15, "H77": -0.05, "mean of all atoms": 0.04}, "gap_eV": {"r²SCAN+rVV10": 1.42, "HSE06-D3(BJ)": 1.85}, "band_edges_from_the_vacuum_eV": {"r²SCAN+rVV10": {"highest_filled": -5.04, "lowest_empty": -3.62}, "HSE06-D3(BJ)": {"highest_filled": -5.27, "lowest_empty": -3.43}}, "dipole_e_Å": 0.0}, {"state": "the leaving gas", "is": "a molecule of SiCl₃F", "lengths_Å": {"Si72–F76": 1.57}, "bonded_neighbours_Å": {"Si72": "F76 1.57, Cl73 2.01, Cl74 2.01, Cl75 2.01", "F76": "Si72 1.57"}, "loewdin_charges_e": {"Si72": 1.44, "F76": -0.46, "mean of all atoms": 0.07}, "homo_lumo_gap_eV": {"r²SCAN+rVV10": 7.46, "HSE06-D3(BJ)": 8.18}}]}, "structures": {"about": "Positions in Å of the reacting groups and the atoms that hold them, with the vacuum along +z. The minima and saddles are r²SCAN+rVV10's. The slab is periodic in its plane, so two bonded atoms may be printed a cell apart.", "the path's start": "Si37 5.79 5.56 13.80; Si43 1.91 5.56 13.79; Si45 3.84 2.20 13.79; Si46 3.85 4.44 14.53; Si72 3.82 4.46 16.87; Cl73 3.78 6.36 17.64; Cl74 2.25 3.44 17.67; Cl75 5.54 3.60 17.67; F76 7.27 6.33 17.77; H77 6.75 5.56 17.81", "the saddle": "Si37 5.78 5.55 13.75; Si43 1.91 5.57 13.84; Si45 3.85 2.20 13.84; Si46 3.83 4.43 14.59; Si72 3.85 4.44 17.24; Cl73 3.16 6.07 18.27; Cl74 2.02 3.38 17.13; Cl75 4.92 3.03 18.27; F76 5.43 5.35 16.91; H77 4.90 5.05 15.85", "the path's end": "Si37 5.77 5.55 13.76; Si43 1.92 5.55 13.76; Si45 3.84 2.22 13.76; Si46 3.85 4.44 14.51; Si72 4.00 4.60 19.40; Cl73 3.39 6.17 20.50; Cl74 2.42 3.68 18.55; Cl75 5.06 3.31 20.51; F76 4.94 5.15 18.26; H77 3.85 4.44 16.00"}, "run_times": ["relaxations with the learned potential PET-MAD and D3(BJ) (75 atoms): 45 s on 8 vCPUs (AMD EPYC).", "r²SCAN+rVV10 relaxation in our DFT code, with the learned potential PET-MAD choosing the steps, 11 runs (72 to 77 atoms): 24 to 182 s each on 16 vCPUs (AMD EPYC, AMD EPYC 9755, Intel Xeon, Intel Xeon 6975P-C).", "r²SCAN+rVV10 single point in our DFT code, with a search for lower electronic states, 14 runs (72 to 77 atoms): 38 to 293 s each on 16 vCPUs (AMD EPYC, AMD EPYC 9755, Intel Xeon).", "search for the step's paths with the learned potential PET-MAD and D3(BJ) (77 atoms): 1,015 s on 16 vCPUs (AMD EPYC).", "starts for a second search with the learned potential PET-MAD and D3(BJ) (77 atoms): 135 s on 8 vCPUs (AMD EPYC).", "searches for saddles and their ends with a learned potential, and not DFT (77 atoms): 21 s on one shared H100.", "single points on a second search's paths with the learned potential PET-MAD and D3(BJ) (77 atoms): 36 s on 4 vCPUs (Intel Xeon).", "r²SCAN+rVV10 relaxation of a molecule in our DFT code, with the learned potential PET-MAD choosing the steps, 3 runs (2 to 5 atoms): 11 to 95 s each on 8 vCPUs (AMD EPYC, AMD EPYC 9755, Intel Xeon).", "r²SCAN+rVV10 single point of a molecule in our DFT code, with a search for lower electronic states, 3 runs (2 to 5 atoms): 17 to 104 s each on 8 vCPUs (AMD EPYC, AMD EPYC 9755, Intel Xeon).", "r²SCAN+rVV10 search for saddles and their ends in our DFT code, with the learned potential PET-MAD choosing the steps (77 atoms): 1,269 s on 16 vCPUs (AMD EPYC 9755).", "search for the lowest product with the learned potential PET-MAD and D3(BJ) (77 atoms): 93 s on 16 vCPUs (AMD EPYC).", "first guesses at the step's saddles with the learned potential PET-MAD and D3(BJ) (77 atoms): 236 s on 16 vCPUs (AMD EPYC).", "relaxations with a learned potential, and not DFT (72 atoms): 7 s on one shared H100.", "checks of the proposed structures with the learned potential PET-MAD and D3(BJ) (77 atoms): 32 s on 8 vCPUs (AMD EPYC).", "rev-vdW-DF2 single point of a molecule in our DFT code, with a search for lower electronic states, 2 runs (2 to 5 atoms): 9 to 51 s each on 8 vCPUs (AMD EPYC, Intel Xeon).", "RPBE single point of a molecule in our DFT code, with a search for lower electronic states, 2 runs (2 to 5 atoms): 6 to 24 s each on 8 vCPUs (AMD EPYC, Intel Xeon).", "HSE06-D3(BJ) single point of a molecule in our DFT code, with a search for lower electronic states, 2 runs (2 to 5 atoms): 12 to 41 s each on 8 vCPUs (AMD EPYC, AMD EPYC 9755).", "ωB97M-V single point of a molecule in our DFT code, with a search for lower electronic states, 2 runs (2 to 5 atoms): 30 to 180 s each on 8 vCPUs (AMD EPYC, Intel Xeon).", "rev-vdW-DF2 single point in our DFT code, with a search for lower electronic states (75 atoms): 61 s on 16 vCPUs (AMD EPYC).", "RPBE single point in our DFT code, with a search for lower electronic states (75 atoms): 54 s on 16 vCPUs (Intel Xeon).", "HSE06-D3(BJ) single point in our DFT code, with a search for lower electronic states (75 atoms): 436 s on 16 vCPUs (Intel Xeon 6975P-C).", "ωB97M-V single point in our DFT code, with a search for lower electronic states (75 atoms): 2,537 s on 16 vCPUs (Intel Xeon).", "rev-vdW-DF2 single points on 4 structures in our DFT code, with a search for lower electronic states (77 atoms): 355 s on 16 vCPUs (AMD EPYC 9755).", "RPBE single points on 4 structures in our DFT code, with a search for lower electronic states (77 atoms): 194 s on 16 vCPUs (Intel Xeon).", "HSE06-D3(BJ) single points on 4 structures in our DFT code, with a search for lower electronic states (77 atoms): 2,600 s on 16 vCPUs (Intel Xeon).", "ωB97M-V single points on 4 structures in our DFT code, with a search for lower electronic states (77 atoms): 8,702 s on 16 vCPUs (Intel Xeon).", "r²SCAN+rVV10 force constants by finite differences in our DFT code, 5 runs (72 to 77 atoms): 335 to 1,011 s each on 16 vCPUs (AMD EPYC, AMD EPYC 9755, Intel Xeon, Intel Xeon 6975P-C).", "r²SCAN+rVV10 force constants by finite differences in our DFT code, 2 runs (2 to 5 atoms): 25 to 246 s each on 8 vCPUs (AMD EPYC, Intel Xeon).", "single points of a molecule or a capped cluster in HSE06-D3(BJ), ωB97M-V, r²SCAN+rVV10, in a triple-zeta basis, in our DFT code, 7 runs (2 to 19 atoms): 3 to 25 s each on 8 vCPUs (AMD EPYC, Intel Xeon).", "CCSD(T) of a molecule or a capped cluster in a triple-zeta basis, with MP2 in a quadruple-zeta one, in our DFT code (17 atoms): 71 s on 16 vCPUs (AMD EPYC).", "CCSD(T) of a molecule or a capped cluster in a triple-zeta basis, with MP2 in a quadruple-zeta one, in our DFT code, 3 runs (2 to 14 atoms): 4 to 36 s each on 8 vCPUs (AMD EPYC, Intel Xeon).", "CCSD(T) of a molecule or a capped cluster in a triple-zeta basis, with MP2 in a quadruple-zeta one, in our DFT code, 3 runs (19 atoms): 73 to 99 s each on 32 vCPUs (AMD EPYC 9755, Intel Xeon)."]}